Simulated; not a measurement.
{"material": "amorphous SiO₂/largely crystalline HfO₂ with an oxide layer of 50% Dy and 50% Ra", "family": "dipole layers between amorphous silica and largely crystalline hafnia", "design": {"dopant": "Dy", "codopant": "Ra", "share": 50}, "added_cations_1e14_per_cm2": {"Dy": 3.63, "Ra": 3.63}, "method": "Learned potentials made this structure. NEP89 quenched the two films, and PET-MAD relaxed them, and then, with every mass set to 25 u, melted the middle of the stack at 5000 K, held it at 3200 K for 4.5 ps, cooled it to 1400 K in 9 ps and then to 100 K, and relaxed it. r²SCAN in our DFT code at 500 eV (PAW, Γ point, dipole correction) then relaxed it for up to 12 steps, towards 0.12 eV/Å. Atoms tagged 0 stayed where the potentials put them, and those tagged 2 moved as one body. The undoped stacks' and crystalline oxides' values were calculated beforehand in our DFT code, with the same PAW files. A threshold shift is the vacuum step of a blank, which is the same stack with a layer of HfO₂, less this stack's. The learned potential is poor for open 4f shells, so it melted Y in place of Dy, and only the DFT relaxation tells the two apart. There Dy is trivalent, with its 4f electrons held in the core, so their levels are left out of the gap.", "check_against_measurements": "This method missed its check: for six elements, differences between mean shifts were 0.32 V off, where 0.25 was allowed and predicting no change gives 0.44. That supports a large change's direction, and not its size. The other quantities are unchecked. Measured with Dy alone, in other stacks: about −0.25 V from a 1 nm cap, of which an unknown share reached the interface (Van Elshocht et al., Journal of Vacuum Science and Technology B 27, 209, 2009). No measured shift was compared for Ra.", "limits": "There is no silicon channel, gate metal or fixed charge, and the layer was put at the interface by hand. The potentials have no explicit long-range electrostatics. PET-MAD's energies favour large dipoles more than r²SCAN's do, so it probably exaggerates differences between layers. The slab's free faces can set its gap. The melt's height is fixed by an assumed volume for each oxide, which the added thickness mostly repeats.", "note": "This is one small glass. Its step scatters from glass to glass by 0.6 to 1.2 V, depending on the layer, so only the mean of many is a prediction. A state's shares are as our DFT code divides it among the atoms, and another division would give other shares.", "caution": "Some of these results are doubtful; see the notes after them.", "zero_of_the_shifts": "The blank only adds HfO₂ to HfO₂, which should shift nothing, yet its vacuum step lies 0.26 ± 0.05 V from that of the stack with no layer, for an unknown cause. So the zero of these shifts is unsure by about that much, and those from the blank were mostly more negative than the measured ones.", "threshold_shift_of_all_cells_V": {"mean": -0.805, "standard_error": 0.084, "cells": 126, "mean_from_the_stack_with_no_layer": -0.534}, "r2SCAN": {"vacuum_step_hafnia_less_silica_eV": 1.684, "slab_gap_eV": 2.505, "highest_filled_state_shares": {"O": 0.95, "Si": 0.0, "Hf": 0.05, "Ra": 0.0, "Dy": 0.0}, "lowest_empty_state_shares": {"O": 0.64, "Si": 0.34, "Hf": 0.0, "Ra": 0.0, "Dy": 0.02}, "threshold_shift_V": -3.101, "largest_force_left_eV_per_angstrom": 0.353, "dopants": {"Dy": {"effective_coordination_number": 5.36, "oxygen_bond_angstrom": 2.267, "share_of_its_oxygens_on_Si": 0.5, "share_of_its_oxygens_on_Hf": 0.59}, "Ra": {"effective_coordination_number": 6.96, "oxygen_bond_angstrom": 2.85, "share_of_its_oxygens_on_Si": 0.2, "share_of_its_oxygens_on_Hf": 0.8}}, "Si_O_Si_bridges": 43, "oxygens_on_one_Si": 10, "O_O_bonds": 0}, "structure_from_the_learned_potentials": {"cell_angstrom": [10.5, 10.5, 30.0], "elements": "O O O O O O Si O O O O O Si Si O O Si O O Si O O Si Si O O O Si O Si Si O O O O O Si O O O Si O O Si Si Si O Si Si Si Si Si O O Si Si O O O O O Si O O Si O O O O O O O Hf O Hf Hf O Hf Hf Hf O Hf O O O O O O O Hf Hf O Hf Hf O O O O Hf O O O Hf O O O O Hf O O O O O Hf O O O Hf Hf Hf O Hf O O O Hf Hf O O O O O O O O O O Hf Hf O O O Hf O Ra Ra O Ra O Dy O O Dy O Dy Dy O Ra O O O O", "tags": "110111010000111101000011111101010110011010100010111110011111100110000001211121212222122121212111212211212112111221112111122221221122122221211122111111111111111111", "positions_angstrom": [[8.939, 3.011, 11.759], [2.0, 2.392, 9.709], [5.738, 10.232, 6.418], [2.972, 0.187, 10.673], [2.633, 6.328, 11.381], [5.535, 10.328, 10.684], [6.43, 6.566, 7.646], [1.742, 9.674, 12.624], [1.25, 0.537, 7.531], [0.655, 1.933, 5.411], [3.642, 8.702, 6.856], [6.142, 5.999, 9.168], [2.765, 0.421, 12.301], [6.558, 6.023, 10.744], [10.096, 1.318, 9.312], [3.61, 4.77, 9.447], [0.728, 7.141, 8.047], [4.564, 2.226, 9.981], [9.621, 7.134, 5.501], [8.644, 1.46, 8.386], [10.139, 5.967, 7.805], [3.02, 0.403, 5.738], [3.839, 6.215, 10.293], [0.169, 9.62, 13.097], [7.118, 0.804, 12.52], [9.325, 1.974, 17.438], [9.196, 4.783, 9.813], [2.159, 4.947, 12.106], [0.461, 9.756, 5.306], [5.743, 10.459, 12.334], [0.999, 1.764, 8.568], [5.08, 6.266, 11.352], [2.16, 6.698, 7.395], [0.643, 6.889, 9.694], [6.929, 4.477, 11.073], [4.944, 6.432, 6.932], [1.363, 0.512, 5.915], [7.86, 2.53, 9.341], [0.285, 7.086, 15.926], [7.773, 0.113, 8.159], [4.333, 0.596, 9.876], [8.379, 9.39, 5.989], [4.309, 0.638, 12.824], [7.14, 9.61, 7.046], [4.124, 10.233, 6.796], [3.674, 7.267, 7.567], [9.887, 6.161, 11.943], [10.28, 2.947, 6.396], [10.392, 5.658, 10.496], [8.825, 7.327, 12.389], [5.482, 9.392, 14.961], [8.201, 3.651, 10.504], [1.857, 4.902, 13.627], [0.056, 8.493, 7.452], [9.87, 8.713, 5.999], [3.394, 3.315, 10.148], [9.725, 8.673, 12.175], [3.871, 9.442, 15.23], [1.95, 1.72, 12.73], [8.419, 7.112, 13.891], [9.867, 0.572, 12.787], [9.252, 5.818, 6.448], [8.962, 2.128, 6.934], [7.615, 7.135, 11.264], [8.377, 0.794, 13.59], [9.746, 4.379, 5.805], [3.961, 7.389, 9.162], [6.796, 8.162, 7.71], [7.65, 5.815, 6.854], [4.055, 0.388, 8.289], [0.745, 3.134, 7.711], [3.265, 3.767, 11.703], [5.128, 6.571, 23.164], [8.382, 1.526, 20.54], [3.341, 2.314, 20.57], [1.909, 8.846, 15.823], [5.127, 2.687, 24.638], [6.733, 5.624, 20.416], [3.377, 3.983, 24.268], [7.77, 1.32, 16.328], [1.628, 2.688, 24.64], [6.879, 9.234, 24.265], [10.378, 0.204, 22.879], [6.878, 2.733, 22.683], [1.347, 8.489, 17.723], [5.13, 7.939, 24.635], [5.127, 10.379, 24.69], [4.171, 9.141, 18.246], [3.376, 2.732, 22.683], [2.184, 9.867, 18.893], [3.378, 9.234, 24.265], [9.052, 9.158, 19.939], [6.875, 3.983, 24.267], [6.956, 4.905, 17.3], [5.081, 6.633, 21.054], [1.595, 6.309, 21.099], [3.378, 0.205, 22.876], [2.121, 0.144, 16.72], [8.626, 6.569, 23.165], [10.381, 7.984, 22.679], [3.244, 6.439, 18.634], [1.703, 1.526, 21.126], [10.378, 9.231, 24.266], [1.472, 8.941, 20.426], [3.379, 5.456, 22.878], [6.09, 8.248, 15.948], [5.17, 1.321, 20.999], [1.627, 6.569, 23.163], [6.842, 3.161, 16.368], [8.54, 6.406, 21.018], [6.307, 6.552, 18.702], [8.628, 7.938, 24.636], [8.627, 10.38, 24.694], [6.624, 2.394, 20.034], [6.462, 1.312, 18.399], [2.971, 7.091, 16.153], [10.379, 2.731, 22.685], [9.196, 0.416, 18.921], [10.396, 7.784, 20.475], [1.311, 6.304, 17.45], [7.56, 4.134, 19.245], [5.129, 1.32, 23.165], [3.379, 7.982, 22.681], [1.627, 5.129, 24.691], [5.127, 5.129, 24.692], [4.638, 7.29, 17.256], [1.628, 1.319, 23.167], [8.629, 2.689, 24.64], [8.35, 9.993, 17.336], [5.245, 5.505, 16.514], [8.624, 5.129, 24.694], [6.876, 5.455, 22.878], [3.247, 1.243, 18.88], [6.881, 7.984, 22.68], [1.627, 7.938, 24.634], [6.88, 0.207, 22.877], [1.629, 10.379, 24.693], [3.337, 5.652, 20.415], [10.377, 3.983, 24.269], [0.036, 6.457, 18.976], [5.212, 4.043, 20.396], [8.271, 5.99, 16.471], [8.63, 1.321, 23.168], [10.375, 5.456, 22.88], [10.293, 3.988, 20.324], [4.338, 3.907, 14.644], [8.258, 10.125, 14.674], [9.86, 4.711, 14.754], [0.926, 4.467, 11.053], [4.363, 0.72, 17.005], [5.823, 9.182, 13.343], [3.38, 2.498, 16.364], [8.688, 8.17, 15.855], [0.617, 0.686, 18.847], [1.482, 2.237, 17.373], [0.317, 2.179, 11.495], [2.477, 3.944, 19.817], [6.182, 9.21, 20.294], [1.009, 4.38, 16.999], [0.278, 9.298, 14.654], [8.478, 2.115, 14.499], [5.952, 0.394, 15.497]]}, "structure_after_r2SCAN": {"cell_angstrom": [10.5, 10.5, 30.0], "elements": "O O O O O O Si O O O O O Si Si O O Si O O Si O O Si Si O O O Si O Si Si O O O O O Si O O O Si O O Si Si Si O Si Si Si Si Si O O Si Si O O O O O Si O O Si O O O O O O O Hf O Hf Hf O Hf Hf Hf O Hf O O O O O O O Hf Hf O Hf Hf O O O O Hf O O O Hf O O O O Hf O O O O O Hf O O O Hf Hf Hf O Hf O O O Hf Hf O O O O O O O O O O Hf Hf O O O Hf O Ra Ra O Ra O Dy O O Dy O Dy Dy O Ra O O O O", "tags": "110111010000111101000011111101010110011010100010111110011111100110000001211121212222122121212111212211212112111221112111122221221122122221211122111111111111111111", "positions_angstrom": [[8.891, 3.065, 11.786], [1.982, 2.384, 9.691], [5.738, 10.232, 6.418], [2.86, 0.217, 10.618], [2.549, 6.273, 11.386], [5.392, 10.247, 10.734], [6.43, 6.566, 7.646], [1.409, 9.709, 12.303], [1.25, 0.537, 7.531], [0.655, 1.933, 5.411], [3.642, 8.702, 6.856], [6.142, 5.999, 9.168], [2.571, 0.364, 12.252], [6.48, 5.978, 10.749], [10.087, 1.291, 9.282], [3.58, 4.752, 9.444], [0.728, 7.141, 8.047], [4.528, 2.211, 9.99], [9.621, 7.134, 5.501], [8.644, 1.46, 8.386], [10.139, 5.967, 7.805], [3.02, 0.403, 5.738], [3.759, 6.198, 10.307], [-0.06, 9.532, 13.015], [6.853, 0.659, 12.679], [8.502, 1.754, 17.939], [9.12, 4.79, 9.763], [2.026, 4.872, 12.078], [0.461, 9.756, 5.306], [5.514, 10.287, 12.414], [0.999, 1.764, 8.568], [5.009, 6.244, 11.336], [2.16, 6.698, 7.395], [0.615, 6.891, 9.677], [6.844, 4.426, 11.033], [4.944, 6.432, 6.932], [1.363, 0.512, 5.915], [7.859, 2.512, 9.343], [-0.187, 6.865, 15.916], [7.773, 0.113, 8.159], [4.268, 0.584, 9.901], [8.379, 9.39, 5.989], [4.084, 0.496, 12.844], [7.14, 9.61, 7.046], [4.124, 10.233, 6.796], [3.674, 7.267, 7.567], [9.828, 6.102, 11.9], [10.28, 2.947, 6.396], [10.346, 5.629, 10.462], [8.703, 7.199, 12.381], [5.093, 9.055, 14.964], [8.163, 3.661, 10.504], [1.576, 4.741, 13.551], [0.056, 8.493, 7.452], [9.87, 8.713, 5.999], [3.353, 3.3, 10.164], [9.504, 8.581, 12.107], [3.478, 9.155, 15.186], [1.821, 1.683, 12.755], [8.204, 6.799, 13.812], [9.597, 0.487, 12.833], [9.252, 5.818, 6.448], [8.962, 2.128, 6.934], [7.541, 7.078, 11.21], [8.116, 0.45, 13.744], [9.746, 4.379, 5.805], [3.961, 7.389, 9.162], [6.796, 8.162, 7.71], [7.65, 5.815, 6.854], [4.055, 0.388, 8.289], [0.745, 3.134, 7.711], [3.194, 3.732, 11.707], [4.493, 5.997, 23.161], [7.7, 0.924, 20.613], [2.774, 1.844, 20.604], [1.526, 8.549, 15.888], [4.492, 2.113, 24.634], [6.107, 5.137, 20.466], [2.742, 3.409, 24.264], [7.237, 1.11, 16.574], [0.993, 2.113, 24.637], [6.244, 8.66, 24.262], [9.743, -0.37, 22.876], [6.242, 2.159, 22.68], [0.897, 8.131, 17.768], [4.495, 7.365, 24.632], [4.492, 9.805, 24.686], [3.671, 8.713, 18.267], [2.741, 2.158, 22.679], [1.64, 9.512, 18.972], [2.743, 8.659, 24.262], [8.49, 8.653, 19.932], [6.24, 3.409, 24.264], [6.478, 4.594, 17.332], [4.419, 6.091, 21.052], [0.99, 5.747, 21.074], [2.743, -0.369, 22.872], [1.718, -0.179, 16.798], [7.991, 5.995, 23.162], [9.746, 7.41, 22.676], [2.711, 5.932, 18.613], [1.173, 0.914, 21.092], [9.743, 8.657, 24.263], [0.864, 8.476, 20.426], [2.744, 4.882, 22.875], [5.642, 7.862, 15.92], [4.572, 0.795, 21.007], [0.992, 5.995, 23.16], [6.311, 2.891, 16.332], [7.921, 5.869, 21.017], [5.768, 6.131, 18.753], [7.993, 7.364, 24.633], [7.992, 9.806, 24.691], [6.014, 1.886, 20.058], [5.804, 0.915, 18.354], [2.516, 6.767, 16.182], [9.744, 2.157, 22.682], [8.739, -0.05, 19.0], [9.828, 7.285, 20.479], [0.794, 5.971, 17.436], [6.875, 3.667, 19.306], [4.494, 0.746, 23.161], [2.744, 7.408, 22.677], [0.992, 4.555, 24.687], [4.492, 4.555, 24.689], [4.135, 6.884, 17.32], [0.993, 0.745, 23.164], [7.994, 2.114, 24.637], [7.98, 9.695, 17.289], [4.821, 5.19, 16.483], [7.989, 4.555, 24.69], [6.241, 4.881, 22.874], [2.806, 0.806, 18.915], [6.246, 7.41, 22.676], [0.992, 7.363, 24.631], [6.245, -0.367, 22.874], [0.994, 9.804, 24.689], [2.724, 5.087, 20.371], [9.742, 3.409, 24.266], [-0.52, 6.036, 18.92], [4.501, 3.514, 20.442], [7.795, 5.633, 16.447], [7.995, 0.746, 23.165], [9.74, 4.881, 22.876], [9.634, 3.491, 20.259], [3.976, 3.521, 14.675], [8.041, 9.532, 14.429], [9.47, 4.434, 14.707], [0.873, 4.415, 10.926], [3.94, 0.265, 17.059], [5.471, 8.945, 13.325], [3.073, 2.146, 16.495], [8.213, 7.788, 15.861], [0.112, 0.34, 18.755], [1.299, 2.051, 17.566], [0.167, 2.027, 11.545], [1.844, 3.371, 19.646], [5.714, 8.728, 20.34], [0.542, 4.053, 16.915], [0.212, 9.126, 14.499], [8.234, 1.648, 14.798], [5.637, 0.011, 15.537]]}, "notes_on_the_results": {"known_limit": "Where our DFT code holds a lanthanide's 4f shell in the core, it uses pslibrary's PAW files with an added f projector. That projector was set by agreement with VASP, so a repeat in VASP isn't wholly independent. "}, "run_times": ["melt and quench of 2 cells with the learned potential PET-MAD, 64 runs (162 atoms): 3,016 to 5,166 s each on 4 vCPUs (AMD EPYC, Intel Xeon).", "r²SCAN relaxation in our DFT code, 126 runs (162 atoms): 286 to 3,027 s each on 16 vCPUs (AMD EPYC, Intel Xeon).", "HSE06 single point in our DFT code, 4 runs (162 atoms): 567 to 840 s each on 16 vCPUs (AMD EPYC)."]}